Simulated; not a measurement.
{"formula": "RbIn2UBr6", "space_group": "R3", "property": "Bader charges", "method": {"name": "r²SCAN+U (U = 1 eV on uranium), with Bader's analysis of the density", "program": "our DFT code", "known_error": "In our tests on over 100 crystals, our DFT code's and VASP's mean charges of an element differed by 0.01 e in the median, and by about 0.3 e at most, in perchlorates, where our DFT code's match a calculation with all the electrons."}, "notes": ["A Bader charge is not an oxidation state: in a salt it's usually smaller, and in an alloy it also counts how the atoms share the space.", "Our own script averages the atoms' charges, and gives any maximum of the density on a bond between two like atoms of a non-metal or metalloid to those atoms.", "The values leave out spin–orbit coupling.", "The remaining notes are on the crystal's structure and ground state.", "The ground state's moments on uranium are the spins alone, without the orbital moments that spin–orbit coupling brings. The real moments on uranium, and their order, may be quite different, or they may vanish.", "In our tests on UO₂, CeO₂ and CeF₃, the gap in r²SCAN+U was about 1 to 3 eV too narrow (against the measured gaps in Chen and Kaltsoyannis, J. Phys. Chem. C 126, 11426, 2022; Lukens et al., Chemical Science, 2023; and Itoh et al., Journal of Luminescence, 2009).", "With spin–orbit coupling a gap in r²SCAN+U is usually too narrow, so it needn't be nearer the real one than the gap without.", "r²SCAN+U can choose the wrong magnetic order, or give one to a crystal that really has none."], "caution": "The crystal's structure or ground state is in some doubt; see the notes after the results.", "structure": {"cell": {"a": 8.321, "c": 20.611}, "sites": [["Rb", "3a", 0, 0, 0], ["In", "3a", 0, 0, 0.2093], ["In", "3a", 0, 0, 0.7209], ["U", "3a", 0, 0, 0.5149], ["Br", "9b", 0.0606, 0.718, 0.1095], ["Br", "9b", 0.0699, 0.3915, 0.2747]], "relaxed_in": "r²SCAN+U (U = 1 eV on uranium)", "starting_structure": "a calculated one from the Alexandria database"}, "values": {"mean_charges_e": {"Rb": 0.86, "In": 0.75, "U": 2.02, "Br": -0.73}, "mean_basin_volumes_Å3": {"Rb": 29.1, "In": 34.0, "U": 23.4, "Br": 43.6}}, "ground_state": {"method": "r²SCAN+U", "program": "our DFT code", "energy_above_hull_meV_per_atom": 44, "magnetic_order": "ferromagnetic", "kind_of_order_is_decided_in_this_method": false}, "notes_on_the_results": {"notes": ["The basins leave out 7% of the cell, where the density is under 0.001 electrons per bohr³.", "The remaining notes are on the crystal's structure and ground state.", "The magnetic order is undecided, since the lowest states are too close to rank with confidence. The spins lie 8.3 Å or more apart and hardly couple, so they would be paramagnetic at all but the lowest temperatures."]}, "run_times": {"this_property": ["Our DFT code, r²SCAN+U single point with Bader charges (10 atoms, 98 k-points, spin-polarised): 31 s on 16 vCPUs (Intel Xeon)."]}}